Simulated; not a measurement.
{"formula": "Pd4Cu3Ga2", "space_group": "P-3m1", "property": "plasma frequency and Fermi velocity", "method": {"name": "r²SCAN", "program": "The DFT code and BoltzTraP2 26.3.1", "known_error": "In our tests on 28 metals, its plasma frequencies missed the measured ones by 13% in the median and were mostly too high, most of all in the magnets Fe and FeSn, at 1.7 and 2.6 times the measured."}, "notes": ["BoltzTraP2 interpolated the bands from 202 irreducible k-points. The sums over the Fermi surface are at 300 K, without spin–orbit coupling. The plasma frequency is Drude's, unscreened. All electrons are taken to have one mean free path λ, which isn't calculated. Correlations that make electrons heavier are left out."], "values": {"plasma_frequency_eV": 5.9, "rms_fermi_velocity_1e5_m_per_s": 9.73, "resistivity_times_mean_free_path_1e-16_ohm_m2": 14.0, "lowest_plasma_frequency_eV": 3.85, "highest_plasma_frequency_eV": 6.69, "resistivity_times_mean_free_path_along_best_axis_1e-16_ohm_m2": 10.9, "resistivity_times_mean_free_path_along_worst_axis_1e-16_ohm_m2": 31.4}, "structure": {"cell": {"a": 4.207, "c": 7.92}, "sites": [["Pd", "2c", 0, 0, 0.3246], ["Pd", "2d", "1/3", "2/3", 0.1112], ["Cu", "1a", 0, 0, 0], ["Cu", "2d", "1/3", "2/3", 0.4631], ["Ga", "2d", "1/3", "2/3", 0.7774]], "relaxed_in": "r²SCAN", "starting_structure": "a calculated one from the Alexandria database"}, "ground_state": {"method": "r²SCAN", "program": "dft", "energy_above_hull_meV_per_atom": 25, "magnetic_order": "none"}, "notes_on_the_results": {"notes": ["The plasma frequency is 6.69 eV in the ab plane and 3.85 along c, with a root mean square of 5.90. On their own k-mesh, these sums have 0.19 states per eV and atom at the Fermi level.", "The resistivity times λ is 10.9 × 10⁻¹⁶ Ω m² in the ab plane and 31.4 along c, with a harmonic mean of 14.0."]}, "run_times": {"this_property": ["r²SCAN single point with band energies (9 atoms, 450 k-points, bands at 84 k-points): 18 s on 4 vCPUs (AMD EPYC).", "r²SCAN single point with band energies, 2 runs (9 atoms, 450 k-points): 10 s (bands at 202 k-points) and 13 s (bands at 320 k-points) on 16 vCPUs (AMD EPYC).", "BoltzTraP2, band interpolation and Boltzmann transport, 2 runs (9 atoms): 11 s (6 bands, 84 irreducible k-points) and 12 s (7 bands, 202 irreducible k-points) on 4 vCPUs (AMD EPYC).", "Together these used 8.9 vCPU-minutes."]}}